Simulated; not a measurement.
{"formula": "RbScCr2O8", "space_group": "C2/m", "property": "lattice thermal conductivity", "of": {"temperature_K": 300}, "method": {"name": "the phonons' Boltzmann equation with three-phonon, four-phonon and isotope scattering, and wave-like tunnelling between branches, on forces from r²SCAN", "program": "The DFT code, phono3py 4.13 and FourPhonon 1.3, with our own scripts for the force constants", "known_error": "In our tests near 300 K, some in PBEsol, crystals that were too anharmonic for this method or had imaginary modes came out at 0.3 to 4 times the measured value."}, "notes": ["The crystal is taken as perfectly ordered, and any mixing of its elements on one kind of site, as in a solid solution, would usually lower the conductivity, and greatly if their masses differ widely.", "An element's sites are numbered in the order in which the structure lists them.", "Wavevectors q are in the reciprocal axes of the conventional cell.", "The remaining notes are on the crystal's structure and ground state.", "In a chromate or an alkali metal's vanadate, the gap in r²SCAN can be too wide, as four were by 15 to 23% in our tests."], "caution": "Some of these results are doubtful; see the notes after them.", "structure": {"cell": {"a": 9.052, "b": 5.607, "c": 8.099, "beta": 94.37}, "sites": [["Rb", "2a", 0, 0, 0], ["Sc", "2c", 0, 0, 0.5], ["Cr", "4i", 0.3697, 0, 0.7087], ["O", "4i", 0.225, 0, 0.5742], ["O", "4i", 0.3201, 0, 0.8938], ["O", "8j", 0.0299, 0.2576, 0.3187]], "relaxed_in": "r²SCAN", "starting_structure": "a calculated one from the Materials Cloud three-dimensional crystals database, as copied in the data set Massive Atomic Diversity"}, "values": {"conductivity_W_per_m_K": null}, "ground_state": {"method": "r²SCAN", "program": "dft", "energy_above_hull_meV_per_atom": 0, "magnetic_order": "none"}, "notes_on_the_results": {"notes": ["The conductivity isn't settled, since the calculation gives its phonons a mean width of 15.3% of their frequencies, counting none as over 100%, which is too wide for the method, whose limit is 8%. That width may be the method's error, since the crystal has stiff bonds, with phonons up to 1038 cm⁻¹, and where such bonds swing, as in a molecular ion, this method can overstate four-phonon scattering. Without four-phonon scattering, whose calculated rates are unsure once they are so high, the mean width would be 5.1%. The fitted force constants give no imaginary phonon.", "The solution itself came to 0.76 W/(m K), as a mean over directions. That and the figures below may be far off, and count as no values. In our tests, crystals that were too anharmonic mostly came out at 0.4 to 0.9 times their measured conductivities, but CuI at 4 times. The force constants were fitted to the forces in 118 randomly displaced supercells, with Born charges found by perturbation theory with r²SCAN.", "By direction, the solution came to 0.86 W/(m K) along a, 0.93 along b and 0.49 along c.", "The heat capacity is 1.78 MJ/(m³ K). In displacements as large as classical thermal motion's, the cubic forces are 15% of the harmonic ones. The strongest bonds set that figure, which says little of a loosely held atom. Over all the modes, most of which carry little heat, the phonons' widths are on average 15.3% of their frequencies, and would be 5.1% without four-phonon scattering. Four-phonon collisions make 44% of the scattering of those that carry the heat.", "Half of the heat is carried by phonons below 161 cm⁻¹, and nine tenths below 371, in a spectrum that reaches 1038 and whose widest gap runs from 473 to 842. Half is carried by free paths of over 0.79 nm, in modes that hold 7.6% of the heat capacity. Half is carried by phonons that are faster than 2.0 km/s, and half by those that live longer than 0.39 ps. These medians follow whichever modes still carry the heat, so more scattering can raise them.", "By frequency, in steps of 50 cm⁻¹ from zero, the shares of the heat are 24, 11, 13, 9, 6, 15, 7, 6, 2 and 1%, with 5% above 500. By branch, counted from the lowest at each wavevector, the first 6 carry 6, 10, 9, 3, 3 and 3%, and the other 30 together 66%.", "These are the 8 modes with the largest shares of the heat on this mesh of 630 wavevectors, each with its number of equivalent wavevectors, its frequency, speed and lifetime, and their joint share: branch 3 at q = (0, 1/9, 0), ×2, 37 cm⁻¹, 4.7 km/s, 2.6 ps, 2.1%; branch 2 at q = (1/5, 0, 0), ×2, 18 cm⁻¹, 2.2 km/s, 7.2 ps, 1.5%; branch 3 at q = (0, 0, 1/7), ×2, 22 cm⁻¹, 3.5 km/s, 3.3 ps, 1.2%; branch 2 at q = (0, 1/9, 1/7), ×4, 20 cm⁻¹, 2.0 km/s, 4.2 ps, 1.0%; branch 1 at q = (0, 1/9, 0), ×2, 14 cm⁻¹, 2.1 km/s, 5.5 ps, 0.9%; branch 2 at q = (0, 1/9, 0), ×2, 17 cm⁻¹, 2.4 km/s, 3.7 ps, 0.8%; branch 1 at q = (1/5, 0, −1/7), ×2, 14 cm⁻¹, 1.7 km/s, 7.1 ps, 0.7%; branch 3 at q = (1/5, 1/9, 0), ×4, 42 cm⁻¹, 3.7 km/s, 0.70 ps, 0.6%. The modes nearest Γ also stand for the longer waves that the mesh misses, so their shares, and those of the lowest frequencies, depend on the mesh. The four-phonon rates are sampled at random, so the lifetime and share of a mode that is scattered mostly that way can be far off.", "It would be 59% higher without four-phonon scattering, the same with one isotope of each element, and the same by relaxation times, which treat every collision as resisting the flow. Tunnelling between modes gives 56% of it, or 0.43 W/(m K), which is left out of the shares of the heat above. Our own correction for the longest sound waves, which phono3py's mesh samples poorly, gives 2% of the conductivity. In grains of 100 nm, whose walls scatter every phonon, it is 0.75 W/(m K), or 99% as much. That includes 0.43 W/(m K) of tunnelling, which was calculated again with the walls' scattering added to the modes' widths. Of the heat in those grains, tunnelling aside, half is carried below 162 cm⁻¹ and nine tenths below 373, and the lowest three branches carry 24%. With tunnelling, the conductivity within such a grain is 0.86 W/(m K) along a, 0.92 along b and 0.49 along c. Tunnelling isn't calculated again for the mean values without four-phonon scattering and with one isotope of each element, but is held at 0.43 W/(m K).", "By the fitted force constants, the lowest optical mode at Γ is 45 cm⁻¹, moving the atoms mostly along a, with 73% of its kinetic energy on Rb and 14% on O; and the lowest mode of the waves that double the cell, at q = (1, 0, 1/2), is 14 cm⁻¹, moving the atoms mostly along b, with 59% of its kinetic energy on Rb and 37% on O (30% on O3). Under 40 cm⁻¹ the fit can be off by tens of cm⁻¹, and can hide a weak instability. A mode can be low because its atoms are heavy, so these shares needn't show which atom is held most loosely.", "At 300 K its phonons are strongly damped. Heat then also shifts their frequencies, which is left out, and can change the value by a third or more. The widths and the four-phonon share may be too high, and the conductivity too low, since the crystal has stiff bonds, with phonons up to 1038 cm⁻¹, and where such bonds swing, as in a molecular ion, this method can overstate four-phonon scattering.", "A separate calculation of its harmonic spectrum, by frozen waves, found no imaginary mode at its own wavevectors."]}, "run_times": {"this_property": ["Drawing of randomly displaced supercells: 2 s on 4 vCPUs (AMD EPYC).", "r²SCAN single point, 80 runs: from 12 s (36 atoms, 6 k-points) to 30 s (60 atoms, 4 k-points) on 4 vCPUs (AMD EPYC), summing to 28 min.", "r²SCAN single point, 42 runs: from 6 s (48 atoms, 2×2×2 k-mesh) to 16 s (60 atoms, 6 k-points) on 16 vCPUs (AMD EPYC), summing to 7.3 min.", "r²SCAN DFPT permittivity and Born charges with their ground state (12 atoms, 75 k-points, further k-points of its own for the field's response): 11 s on 16 vCPUs (AMD EPYC).", "phono3py and FourPhonon, phonon Boltzmann transport with three-phonon scattering and randomly sampled four-phonon processes, after a fit of force constants to given forces (12 atoms, 630 three-phonon q-points): 6.2 min on 16 vCPUs (AMD EPYC).", "Together these used 5.5 vCPU-hours."]}}